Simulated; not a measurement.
{"formula": "K3Zn2F9", "space_group": "P-3m1", "property": "optical response and colour of a metal", "method": {"name": "r²SCAN", "program": "dft", "known_error": "In our tests on 21 metals, its reflectance near 633 nm missed the measured one by 4 percentage points in the median, but by 19 to 28 in copper, TiN and AuAl₂, and in an earlier test by 38 in VN."}, "notes": ["The spectrum is that of independent particles, without local fields or spin–orbit coupling. The free electrons' damping isn't calculated, but taken as 0.1 eV. The transitions between bands are smeared by 0.1 eV, and their lifetimes, which would smooth peaks and dips, are left out.", "A reflectance is a flat surface's at normal incidence, and the colour is that of its mirror reflection in daylight. They and ε are means over polarisations. The film is free-standing and has that mean ε, and the sunlight is AM1.5G. The sphere is far smaller than the wavelength, and a value for a range is a mean over photon energy. The dip is the lowest clear local minimum from 390 to 750 nm, and its place is only rough.", "These are the figures of the magnetic order that is given, and can change much with that order. The plasma energy and colour can be far off if the moments are false.", "The lowest plasmon is taken as the first energy at which ε₁ rises through zero with an ε₂ under 2, or under 5 if that zero is sharp. The strongest peak of energy loss can lie far higher.", "The remaining notes are on the crystal's structure and ground state.", "Without a U, r²SCAN can turn an insulating oxide or halide with moments into a metal.", "r²SCAN can give a metal moments that are too large, or that the real one lacks, and can choose the wrong order."], "caution": "Some of these results are doubtful; see the notes after them.", "values": {"unscreened_plasma_energy_of_free_electrons_eV": 1.01, "least_unscreened_plasma_energy_over_polarisations_eV": 0.44, "polarisation_of_plasmon_and_onset": "across c", "lowest_plasmon_eV": 1.31, "interband_onset_eV": null, "width_of_clear_window_above_plasmon_eV": 0.0, "reflectance_percent": {"450 nm": 4, "550 nm": 1, "633 nm": 9, "650 nm": 11}, "permittivity_at_633_nm": {"ε1": 0.44, "ε2": 0.79}, "dip_in_reflectance": {"wavelength_nm": 550, "reflectance_percent": 1}, "interband_ε2": {"0.5 eV": 22, "0.75 eV": 3.1, "1 eV": 1.7, "1.25 eV": 1.8, "1.5 eV": 1.8, "2 eV": 0.69, "3 eV": 0.8, "5 eV": 0.28}, "colour_CIELAB": {"L*": 19, "a*": 22, "b*": -5, "C*": 23}, "sunlight_absorbed_by_an_opaque_piece_percent": 79, "daylight_through_a_10_nm_film_percent": 94, "width_of_hyperbolic_range_eV": 0.0, "absorption_of_a_small_sphere_in_water_um2_per_um3": {"400 to 700 nm": 8.8, "700 to 1350 nm": 20}, "mean_interband_ε2_from_800_to_2500_nm": 4.8}, "structure": {"cell": {"a": 5.636, "c": 7.218}, "sites": [["K", "1a", 0, 0, 0], ["K", "2d", "1/3", "2/3", 0.3652], ["Zn", "2d", "1/3", "2/3", 0.842], ["F", "3e", 0.5, 0, 0], ["F", "6i", 0.1738, 0.8262, 0.6938]], "relaxed_in": "r²SCAN", "starting_structure": "a calculated one from the Alexandria database"}, "ground_state": {"method": "r²SCAN", "program": "dft", "energy_above_hull_meV_per_atom": 37, "magnetic_order": "ferromagnetic", "kind_of_order_is_decided_in_this_method": false}, "notes_on_the_results": {"notes": ["The free electrons' plasma energy is 1.01 eV (1.2 across c and 0.4 along c). The plasmon is given for light polarised across c, where the crystal conducts best. With the transitions between bands, the lowest plasmon lies at 1.31 eV, where that polarisation's ε₁ rises through zero and ε₂, with the free electrons' part, is 1.6. By axis, the lowest plasmons are: 1.31 eV across c and 1.45 eV along c.", "Up to 8 eV, the mean ε₂ of the transitions between bands has local peaks of 1.1 at 3.1 eV, 0.32 at 4.0 eV and 0.28 at 5.0 eV. For light polarised across c, the ε₂ of the transitions between bands is already over 1 at 0.3 eV, the lowest energy that is looked at, so no onset is given. But it falls under 1 higher up. Counting only energies below 5 eV, it stays there longest from 3.30 eV, and that stretch ends at 11.63 eV. It is over 1 at the plasmon, so no clear window, in which it would stay under 1, opens there.", "At 633 nm, depending on the polarisation, it reflects 6% across c and 14% along c, a contrast of 8 points.", "Between 0.5 and 5 eV, a small sphere of it in water absorbs with its most prominent peak at 0.85 eV, where its cross-section for each volume is 77 μm² per μm³ and ε is −3.5 + 0.85i for the polarisation that absorbs most. The sphere's plasmon needs ε₁ near −3.5 and a small ε₂.", "From 1.62 eV to 1.91 eV, ε₁ is negative for one polarisation and positive for another, and that is the widest of several such stretches. But to count as hyperbolic it has to be larger in size than ε₂ in both, and no such range is 0.05 eV wide. Within that stretch it comes nearest at 1.80 eV, where ε is 0.38 + 1.1i across c and −0.23 + 1.3i along c.", "Along the direction that has next to no free electrons, ε₁ is negative near 0.8 eV, just above a strong transition between bands. Local fields would move that resonance up, and its lifetime, which the smearing here gives no far tail, would weaken it. So a contrast, a colour or a hyperbolic range that rests on it is unreliable.", "The remaining notes are on the crystal's structure and ground state.", "The magnetic order is undecided, since the lowest states are too close to rank with confidence.", "The Zn ions lie on a symmetry axis and, by a rough count from the net moment, may have their d level partly filled. Uniform strains that split it led to no clearly lower state, but no run started from a Jahn–Teller distortion that alternates from ion to ion. So r²SCAN could have missed a gap that needs such a distortion, or an order of the orbitals or charges."]}, "run_times": {"this_property": ["r²SCAN single point with independent-particle optics (14 atoms, 576 k-points, 120 bands, k·p interpolation between the k-points, spin-polarised): 1.9 min on 16 vCPUs (Intel Xeon)."]}}